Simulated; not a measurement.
{"formula": "VSBr", "space_group": "P2_1/m", "property": "refractive index and optical absorption", "method": {"name": "r²SCAN+rVV10 by independent particles, moved to HSE06's gap, without excitons, local fields, phonons or spin–orbit coupling", "program": "dft", "known_error": "We have no test on magnets, and in our tests on 54 other crystals with direct gaps over 1.2 eV, it missed the refractive index measured below the gap by 3% on average."}, "notes": ["HSE06 can hold up moments and open a false gap in a compound that is really a metal, as many with one d electron or a mixed valence are.", "The onsets share the error of HSE06's gap. In our tests on 44 magnetic insulators of 3d metals, HSE06 missed the measured gap, mostly an edge of absorption, by 0.7 eV on average, and was usually too wide.", "Coordinates of k are in the reciprocal axes of the conventional cell.", "The remaining notes are on the crystal's structure and ground state.", "Without a U, the gap in r²SCAN+rVV10 of a compound with moments on an open d shell can be several times too narrow.", "r²SCAN+rVV10 can choose the wrong magnetic order, or give one to a crystal that really has none."], "caution": "Some of these results are doubtful; see the notes after them.", "values": {"refractive_index_at_long_wavelengths": 2.66, "electronic_permittivity": 7.07, "refractive_index_at_589_nm": 3.2, "refractive_index_at_589_nm_by_polarisation": {"nearly perpendicular to the ab plane": 2.42, "along b": 3.18, "at 3° from a": 3.85}, "birefringence_at_long_wavelengths": 0.486, "birefringence_at_589_nm": 1.433, "abbe_number": null, "onset_of_direct_absorption_at_1_per_μm_eV": 1.51, "onset_above_band_gap_eV": 0.28, "onset_of_direct_absorption_at_10_per_μm_eV": 2.22, "direct_absorption_at_589_nm_per_μm": 2.3, "efficiency_of_an_ideal_solar_cell_0.5_μm_thick_by_direct_absorption_percent": 23.6}, "structure": {"cell": {"a": 6.06, "b": 3.544, "c": 6.403, "beta": 108.48}, "sites": [["V", "2e", 0.1998, 0.25, 0.4954], ["S", "2e", 0.9943, 0.25, 0.7377], ["Br", "2e", 0.503, 0.25, 0.2661]], "relaxed_in": "r²SCAN+rVV10", "starting_structure": "a calculated one from the Alexandria database"}, "ground_state": {"method": "r²SCAN+rVV10", "program": "dft", "energy_above_hull_meV_per_atom": 6, "magnetic_order": "ferromagnetic", "kind_of_order_is_decided_in_this_method": false}, "notes_on_the_results": {"notes": ["Every transition is moved up by 0.89 eV, which makes the least direct gap 1.51 eV, as in HSE06. The band gap in HSE06 is 1.23 eV, and without phonons nothing is absorbed between the two.", "The transition across r²SCAN+rVV10's least direct gap, at the zone-boundary point k = (0, 0, 0.5), is weak: its Kane energy 2|p|²/m is 0.11 eV, as a mean over polarisations. The first transition at that point whose mean Kane energy is 1 eV or more lies 2.44 eV higher.", "Some polarisation reaches 1 per μm at 1.51 eV, and at 1.86 eV all of them do, a spread of 0.35 eV. The first polarisation lies along b and the last at 14° from c, 90° apart.", "Up to 9 eV, the mean ε₂, smoothed by 0.1 eV, has peaks of 2.0 at 1.7 eV, 6.0 at 2.8 eV, 7.7 at 4.7 eV and 7.4 at 5.8 eV.", "Light of 589 nm lies above the direct gap, so the index there is the real part of a complex one, which we haven't tested and which can change fast with the wavelength. The mean index doesn't rise from 656 nm to 486, where it is 2.80 and 2.78, so it has no Abbe number.", "Sunlight (AM1.5G) offers 38.7 mA/cm² above the band gap of 1.23 eV, of which a film 500 nm thick on a mirror, with no reflection at its front, absorbs 27.8 by direct transitions. With only the radiative loss of a perfect absorber with that gap, a film's efficiency would be 23.6%. That is as uncertain as the absorption near the edge.", "The shift exceeds the gap that it corrects, so the strength of the absorption near the edge is uncertain. Where that absorption is strong, the index is uncertain too, even at long wavelengths. In a magnet one shift for all transitions is crude, and those within an ion's own shell, which colour many such crystals, are missing. Local fields would lower the index and the absorption most for light polarised perpendicular to its layers. In our tests on four layered semiconductors, that index less the one within the layers was 0.2 to 0.6 too high, so a large birefringence may be half the real one, and a small one many times too small or of the wrong sign.", "The remaining notes are on the crystal's structure and ground state.", "The magnetic order is undecided, since the lowest states are too close to rank with confidence.", "The gap depends on the order: in r²SCAN+rVV10 and on the same k-points, another state, with opposed spins and no net moment, has a gap that is 0.16 eV wider."]}, "run_times": {"this_property": ["HSE06 single point with band energies (6 atoms, 54 k-points, bands at 9 k-points, spin-polarised): 20 s on 16 vCPUs (Intel Xeon).", "r²SCAN+rVV10 single point with independent-particle optics (6 atoms, 288 k-points, 144-point k-mesh for the optics, 64 bands, k·p interpolation between the k-points, spin-polarised): 27 s on 16 vCPUs (Intel Xeon).", "r²SCAN+rVV10 single point with independent-particle optics (6 atoms, 288 k-points, 1 k-point for the optics, 20 empty bands, spin-polarised): 40 s on 16 vCPUs (Intel Xeon).", "Together these used 23 vCPU-minutes."]}}